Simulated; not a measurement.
{"formula": "Li3RhO4", "space_group": "C2/m", "property": "magnetic ordering temperature, exchange couplings and magnons", "method": {"name": "r²SCAN fit to collinear orders' energies, with a classical Monte Carlo", "program": "The DFT code and UppASD 6.0.2", "known_error": "On insulators in our tests, it came within a quarter of the measured ordering temperature for 8 of 17, and was mostly too high."}, "notes": ["The couplings are from the energies of collinear orders, with the relaxed crystal held. 20 runs were made, in cells of up to 32 atoms. The k-meshes have 72 to 150 points.", "The magnons are from linear spin-wave theory without anisotropy.", "The Curie–Weiss temperature is much rougher than an ordering temperature, and can have the wrong sign where couplings compete.", "A coupling's neighbours are the number of such pairs that an atom of its first site has, on average.", "With the same couplings, quantum spins S would have mean-field and Curie–Weiss temperatures (S + 1)/S times as large as these classical ones.", "The remaining notes are on the crystal's structure and ground state.", "r²SCAN can choose the wrong magnetic order, or give one to a crystal that really has none."], "caution": "Some of these results are doubtful; see the notes after them.", "structure": {"cell": {"a": 9.658, "b": 2.994, "c": 4.97, "beta": 102.58}, "sites": [["Li", "2a", 0, 0, 0], ["Li", "4i", 0.2521, 0, 0.7645], ["Rh", "2d", 0, 0.5, 0.5], ["O", "4i", 0.1145, 0, 0.3883], ["O", "4i", 0.3807, 0, 0.1458]], "relaxed_in": "r²SCAN", "starting_structure": "a calculated one from the Open Quantum Materials Database"}, "values": {"neel_temperature_K": 45, "mean_field_temperature_K": 71, "curie_weiss_temperature_K": 8.9, "model_keeps_the_order": true, "magnon_bandwidth_meV": 34, "fastest_magnon_speed_km_per_s": 6.0, "slowest_magnon_speed_km_per_s": 1.1, "mean_spins_with_what_they_induce_μB": {"Rh": 2.0}, "chief_couplings": [{"pair": "Rh–Rh", "distance_Å": 2.99, "neighbours": 2, "spins": "parallel", "J_meV": 6.05}, {"pair": "Rh–Rh", "distance_Å": 4.97, "neighbours": 2, "spins": "opposed", "J_meV": -2.06}, {"pair": "Rh–Rh", "distance_Å": 5.06, "neighbours": 4, "spins": "parallel", "J_meV": 0.42}, {"pair": "Rh–Rh", "distance_Å": 5.8, "neighbours": 4, "spins": "opposed", "J_meV": -0.26}, {"pair": "Rh–Rh", "distance_Å": 5.99, "neighbours": 2, "spins": "parallel", "J_meV": -1.7}, {"pair": "Rh–Rh", "distance_Å": 6.31, "neighbours": 4, "spins": "opposed", "J_meV": -0.73}]}, "ground_state": {"method": "r²SCAN", "program": "dft", "energy_above_hull_meV_per_atom": 0, "magnetic_order": "antiferromagnetic"}, "notes_on_the_results": {"notes": ["They are fitted to E = −Σ J e·e over pairs of unit vectors, so a positive J favours parallel spins. There are 7 couplings, out to 6.6 Å, which take in those of longer bonds. Of the couplings, 1 is too small to tell from none, and taken as none. The fit misses the energies by 0.19 meV per spin, where those energies span 18 meV per spin. So large a misfit could hide weak couplings that matter, so the results are rough.", "All of one atom's couplings add up to: Rh +18.4 meV. In such a sum each counts as positive where it favours this order. In the model, parallel spins lie 8.1 meV per spin above this order, with the structure held.", "In the model this order is stable against every small turn, so no spiral, canting or other order lies lower.", "The remaining notes are on the crystal's structure and ground state.", "Without a U, the gap in r²SCAN of a compound with moments on an open d shell can be several times too narrow.", "The ground state leaves out spin–orbit coupling, which is strong on Rh, and can change or remove the moments, and with them the order and any gap."]}, "run_times": {"this_property": ["r²SCAN single point, 4 runs (16 atoms, 120 k-points, spin-polarised): 18 to 21 s each on 4 vCPUs (Intel Xeon), summing to 77 s.", "r²SCAN single point, 16 runs (spin-polarised): from 4 s (16 atoms, 140 k-points) to 26 s (32 atoms, 72 k-points) on 16 vCPUs, summing to 4.2 min.", "UppASD, classical Heisenberg Monte Carlo temperature scan with the model's ground state and spin waves (2 spins and 18 couplings per cell, supercells of some thousands of spins): 17 s on 16 vCPUs (Intel Xeon).", "Together these used 77 vCPU-minutes."]}}